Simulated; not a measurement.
{"formula": "ScPtIn", "space_group": "P-62m", "property": "optical response and colour of a metal", "method": {"name": "r²SCAN", "program": "dft", "known_error": "In our tests on 21 metals, its reflectance near 633 nm missed the measured one by 4 percentage points in the median, but by 19 to 28 in copper, TiN and AuAl₂, and in an earlier test by 38 in VN."}, "notes": ["The spectrum is that of independent particles, without local fields or spin–orbit coupling. The free electrons' damping isn't calculated, but taken as 0.1 eV. The transitions between bands are smeared by 0.1 eV, and their lifetimes, which would smooth peaks and dips, are left out.", "A reflectance is a flat surface's at normal incidence, and the colour is that of its mirror reflection in daylight. They and ε are means over polarisations. The film is free-standing and has that mean ε, and the sunlight is AM1.5G. The sphere is far smaller than the wavelength, and a value for a range is a mean over photon energy.", "The lowest plasmon is taken as the first energy at which ε₁ rises through zero with an ε₂ under 2, or under 5 if that zero is sharp. The strongest peak of energy loss can lie far higher. Over 8 eV ε₁ often grazes zero, so the plasmon can be many eV wide, and another zero could have counted. Its energy hasn't been tested against measurement."], "caution": "The crystal's structure or ground state is in some doubt; see the notes after the results.", "values": {"unscreened_plasma_energy_of_free_electrons_eV": 3.79, "least_unscreened_plasma_energy_over_polarisations_eV": 3.05, "polarisation_of_plasmon_and_onset": "along c", "lowest_plasmon_eV": 11.97, "interband_onset_eV": null, "reflectance_percent": {"450 nm": 48, "550 nm": 60, "633 nm": 55, "650 nm": 55}, "permittivity_at_633_nm": {"ε1": 4.5, "ε2": 25}, "interband_ε2": {"0.5 eV": 25, "0.75 eV": 24, "1 eV": 21, "1.25 eV": 24, "1.5 eV": 17, "2 eV": 25, "3 eV": 13, "5 eV": 9.4}, "colour_CIELAB": {"L*": 80, "a*": -2, "b*": 9, "C*": 9}, "sunlight_absorbed_by_an_opaque_piece_percent": 46, "daylight_through_a_10_nm_film_percent": 22, "width_of_hyperbolic_range_eV": 0.0, "absorption_of_a_small_sphere_in_water_um2_per_um3": {"400 to 700 nm": 15, "700 to 1350 nm": 5.5}, "mean_interband_ε2_from_800_to_2500_nm": 22}, "structure": {"cell": {"a": 7.562, "c": 3.527}, "sites": [["Sc", "3f", 0.3994, 0, 0], ["Pt", "1a", 0, 0, 0], ["Pt", "2d", "1/3", "2/3", 0.5], ["In", "3g", 0.7274, 0, 0.5]], "relaxed_in": "r²SCAN", "starting_structure": "a calculated one from the Materials Project"}, "ground_state": {"method": "r²SCAN", "program": "dft", "energy_above_hull_meV_per_atom": 0, "magnetic_order": "none"}, "notes_on_the_results": {"notes": ["The free electrons' plasma energy is 3.79 eV (3.1 across c and 4.9 along c). The plasmon is given for light polarised along c, where the crystal conducts best. That polarisation's ε₁ first rises through zero at 1.15 eV, but with an ε₂ of 16 that is too damped to count as a plasmon. The lowest zero that is sharp, or has little loss, is the plasmon at 11.97 eV.", "Up to 8 eV, the mean ε₂ of the transitions between bands has a local peak of 25 at 2.0 eV. For light polarised along c, the ε₂ of the transitions between bands is already over 1 at 0.3 eV, the lowest energy that is looked at, so no onset is given. A clear window, in which it stays under 1 just above the plasmon, is looked for only where the plasmon lies under 5 eV.", "At 633 nm, depending on the polarisation, it reflects 56% across c and 52% along c, a contrast of 4 points.", "The absorption of a small sphere of it in water has no strong, clear peak between 0.5 and 5 eV, but rises to 55 μm² per μm³ by 5 eV. The sphere's plasmon needs ε₁ near −3.5 and a small ε₂.", "From 0.55 eV to 1.15 eV, ε₁ is negative for one polarisation and positive for another, and that is the widest of several such stretches. But to count as hyperbolic it has to be larger in size than ε₂ in both, and no such range is 0.05 eV wide. Within that stretch it comes nearest at 1.04 eV, where ε is 11 + 28i across c and −6.1 + 14i along c.", "The remaining notes are on the crystal's structure and ground state.", "Learned potentials relaxed some other structures of this formula and put them higher, and DFT didn't calculate them, so one may still be lower."]}, "run_times": {"this_property": ["r²SCAN single point with independent-particle optics (9 atoms, 432 k-points, 81 empty bands): 30 min on 4 vCPUs (AMD EPYC)."]}}